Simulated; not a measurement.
{"formula": "CuAlTeS", "space_group": "Cc", "property": "point defect", "of": {"defect": "Cu on Al's site"}, "method": {"name": "r²SCAN supercell at one k-point, searched from several starting structures in PBEsol, corrected for its size, and set against HSE06's band edges", "program": "VASP 6.6.1, with our DFT code for the band edges and the permittivity, our DFT code for the search for higher spins, and pydefect 0.10.1 for the correction"}, "notes": ["Charges from +2 to −4 were calculated, in a supercell of 48 atoms whose images lie 10.5 Å apart. There, at one mean-value k-point, away from Γ, VASP relaxed 21 defect structures with PBEsol, and then, with r²SCAN, the best at each charge that the defect held. A relaxation stops, often at its first step in the second functional, once it is predicted to gain under 4 meV more in the first or 8 meV in the second, and that gain is counted. One that runs out of steps may have up to 50 meV left. The size correction (after Kumagai and Oba) uses a static permittivity of 9.3 to 9.8 by axis.", "The remaining notes are on the crystal's structure and ground state.", "r²SCAN puts Cu's and Ag's filled d levels too high, so such a compound's gap is typically 0.6 to 1.1 eV too narrow, and can close."], "caution": "Some of these results are doubtful; see the notes after them.", "values": {"host_band_gap_eV": 2.48, "stable_charges": null, "transition_levels": [{"charges": "0/-1", "above_valence_band_eV": null, "below_conduction_band_eV": null}, {"charges": "-1/-2", "above_valence_band_eV": null, "below_conduction_band_eV": null}], "formation_energy_with_fermi_level_at_valence_band_top_eV": {"0": null, "-1": null, "-2": 2.86, "-3": 6.04}, "formation_energy_with_fermi_level_in_mid_gap_eV": null, "growth_for_these_energies": {"favours_the_defect": "most", "chemical_potentials_from_elements_at_0_K_eV": {"Cu": -0.05, "Al": -1.39}, "in_equilibrium_with": ["the phases into which the crystal would decompose, in its place", "solid CuAlTe₂ from the Materials Project", "solid CuTe from our own calculations"]}, "opposite_growth": {"chemical_potentials_from_elements_at_0_K_eV": {"Cu": 0.0, "Al": -0.95}, "in_equilibrium_with": ["the phases into which the crystal would decompose, in its place", "elemental Cu", "solid CuAlS₂ from the Materials Project", "solid CuAl₅S₈ from the Materials Project"], "adds_to_formation_energy_eV": 0.39}, "unpaired_electrons": {"0": null, "-1": 1, "-2": 0}}, "structure": {"cell": {"a": 8.003, "b": 8.001, "c": 6.83, "beta": 124.73}, "sites": [["Cu", "4a", 0, 0.1511, 0], ["Al", "4a", 0.0449, 0.3941, 0.4986], ["Te", "4a", 0.148, 0.121, 0.7497], ["S", "4a", 0.15, 0.3788, 0.249]], "relaxed_in": "r²SCAN", "starting_structure": "a calculated one from the Open Quantum Materials Database"}, "ground_state": {"method": "r²SCAN", "program": "our DFT code", "energy_above_hull_meV_per_atom": 45, "magnetic_order": "none"}, "notes_on_the_results": {"notes": ["Aligned by the mean electrostatic potential, HSE06's valence-band top lies 0.63 eV below r²SCAN's, and its conduction-band bottom 0.02 eV above r²SCAN's, whose gap is 1.83 eV with the supercell's settings. These values leave out spin–orbit coupling, which narrows the ground state's gap by 0.02 eV. Unless it is said below, a deep level stays put while those edges move, so its depth changes by that edge's shift.", "It isn't clear whether one of its orbitals shifts with a band edge from r²SCAN to HSE06, which leaves its donor level (between 2.12 and 2.48 eV below the conduction-band bottom) and its acceptor level (between 0.21 and 0.83 eV above the valence-band top) unsettled.", "At a charge of −2, it has 2 S at 2.29 Å and 2 Te at 2.61 Å, where Al had 2 S at 2.30 Å and 2 Te at 2.61 Å. At a charge of −1, with one unpaired electron and 34% of the atoms' spin on one Cu and one Te, it has 2 S at 2.29 Å and 2 Te at 2.61 Å, where Al had 2 S at 2.30 Å and 2 Te at 2.61 Å. At a charge of 0, with two unpaired electrons and 36% of the atoms' spin on two Cu and two Te, it has 2 S at 2.28 Å and 2 Te at 2.60 Å, where Al had 2 S at 2.30 Å and 2 Te at 2.61 Å.", "These energies put the crystal 45 meV per atom above its competing phases of other formulas, so it is taken as level with them, which narrows the chemical potentials' range or fixes them.", "Where a closed shell's last filled and first empty orbitals lay close in energy and were at least partly localised, our DFT code relaxed it in r²SCAN both without spin and as a triplet. For the charge of 0, where they lay 0.04 eV apart, the triplet was then relaxed in VASP too, and there it lies 0.07 eV lower than the closed shell, and so takes its place. So the spin at 0 is unsure in r²SCAN. No state with opposed spins and no net moment was sought.", "The following capture's numbers are only for information, and aren't settled, since the energy of one of its two charges isn't. At a charge of −2 the defect can capture a hole from the valence-band top, which frees 1.37 eV. The atoms then move, by 1.0 amu^½ Å in mass-weighted distance, and give 0.09 eV to phonons, so the emission peaks at 1.28 eV. Of that relaxation, 0.05 eV is the correction for the cell's size, mostly for the ions' polarisation beyond it. The motion and its forces are only those within the cell. They relax too little within the cell for the phonons' energy to be told from noise, but by a classical estimate the band is 0.16 eV wide at half its height at 300 K. As it came, that energy is 34 meV, for a Huang–Rhys factor of 2.5, which is only for information. The two states' parabolas cross 4.8 eV up, which is the classical barrier to capture without light. Any error in HSE06's gap passes into these energies.", "At a charge of −4 at least one starting structure didn't settle, or rearranged the whole cell, and is left out. Where Cu has a partly filled d or f shell, its levels are less sure, since r²SCAN misplaces such a shell.", "Where this defect's charge is −3 or −4, an atom has left its site, or a carrier lies some way off, so the defect has no clear centre. The size correction's point charge is then put at whichever of several places, among the defect's parts, makes the correction largest. One point charge describes so extended a defect only roughly, so those energies and their levels are less sure.", "This method gives each carrier all of its band edge's move from r²SCAN to HSE06, or none of it, though a carrier may really take a part. Carriers that several atoms near the defect share are given none, which may leave the calculated state too low at a charge of +1, 0 and −1. Carriers in a wide orbital are given all of it, which raises the calculated state by 2.5 eV at a charge of +2 and 1.3 eV at +1, and may be too much. So the energy at a charge of +2, +1, 0 or −1 turns on that, and isn't settled. That leaves the list of stable charges and the levels (0/−1) and (−1/−2) unsettled.", "These numbers aren't settled, and are only for information. The charges that came out stable are 0, −1 and −2. With the Fermi level at the valence-band top, the formation energy came out at 2.71 eV at a charge of +2, 1.55 eV at +1, 0.66 eV at 0 and 1.49 eV at −1. Counted from the valence-band top, the runs put the level (0/−1) at 0.83 eV and the level (−1/−2) at 1.37 eV. In mid-gap the formation energy came out at 0.25 eV.", "With the Fermi level near enough to the conduction-band bottom its energy is below zero, so it would form until it had pushed the Fermi level back.", "The size correction reaches 1.7 eV, so the energy at a charge of −3 is less sure. Each charge's spin was chosen at a k-point that splits degenerate levels, and in PBEsol unless another came close there or a triplet was run as above, so a higher one may be the true one. Only the nearest neighbours are listed, so longer bonds may be left out. HSE06 often makes so wide a gap too narrow, by a few tenths of an eV or, in the widest, by over 2 eV, so levels may lie further from one edge or both than is given, and one just inside the true gap may be missed. The edges' error also passes into the formation energies of charged states, and of those with a shallow or localised carrier.", "At one or more charges, the potentials at the distant atoms, on which the correction for the supercell's size is aligned, disagree among themselves. So that correction is unusually uncertain there, and the values that it's likeliest to spoil aren't given."], "on_the_method": {"known_error": "This sort of defect wasn't checked systematically, but donors' levels deeper than 0.1 eV were 0.4 eV from measured ones on average, and anion vacancies' 0.6 eV; formation energies were 0.5 eV off for Schottky and Frenkel pairs, nearly all in halides, and a like calculation of neutral oxygen vacancies was 0.8 eV off."}}, "run_times": {"this_property": ["Our DFT code, r²SCAN single point (8 atoms, 60 k-points): 6 s on 4 vCPUs (AMD EPYC 9R45).", "Our DFT code, HSE06 single point with band energies (8 atoms, 60 k-points, bands at 2 k-points): 96 s on 16 vCPUs (Intel Xeon).", "Our DFT code, r²SCAN single point with band energies (8 atoms, 5×5×5 k-mesh, bands at 4 k-points): 8 s on 4 vCPUs (AMD EPYC 9R45).", "Our DFT code, r²SCAN DFPT Γ-point phonons, permittivity and Born charges with their ground state (8 atoms, 80 k-points, 288-point k-mesh for the density and further k-points of its own for the field's response): 86 s on 16 vCPUs (AMD EPYC).", "pydefect, finite-size charge corrections, 32 runs: 2 to 4 s each on 4 vCPUs, summing to 74 s.", "Our DFT code, r²SCAN relaxation of a supercell's atoms, to compare its spins, 2 runs (48 atoms, 1 k-point, 2 steps): 37 s and 3.2 min (spin-polarised) on 4 vCPUs (Intel Xeon).", "Its runs, timed or not, include those on the perfect crystal, and any on an element, but not those behind its hull of competing phases."]}}